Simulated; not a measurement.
{"material": "amorphous SiO₂/largely crystalline HfO₂ with an oxide layer of 75% Po and 25% Ra", "family": "dipole layers between amorphous silica and largely crystalline hafnia", "design": {"dopant": "Ra", "codopant": "Po", "share": 75}, "added_cations_1e14_per_cm2": {"Po": 5.44, "Ra": 1.81}, "method": "Learned potentials made this structure. NEP89 quenched the two films, and PET-MAD relaxed them, and then, with every mass set to 25 u, melted the middle of the stack at 5000 K, held it at 3200 K for 4.5 ps, cooled it to 1400 K in 9 ps and then to 100 K, and relaxed it. r²SCAN at 500 eV (PAW, Γ point, dipole correction) then relaxed it for up to 12 steps, towards 0.12 eV/Å. Atoms tagged 0 stayed where the potentials put them, and those tagged 2 moved as one body. The undoped stacks' and crystalline oxides' values were calculated beforehand in the DFT code, with the same PAW files. A threshold shift is the vacuum step of a blank, which is the same stack with a layer of HfO₂, less this stack's.", "check_against_measurements": "This method missed its check: for six elements, differences between mean shifts were 0.32 V off, where 0.25 was allowed and predicting no change gives 0.44. That supports a large change's direction, and not its size. The other quantities are unchecked. No measured shift was compared for Po. No measured shift was compared for Ra.", "limits": "There is no silicon channel, gate metal or fixed charge, and the layer was put at the interface by hand. The potentials have no explicit long-range electrostatics. PET-MAD's energies favour large dipoles more than r²SCAN's do, so it probably exaggerates differences between layers. The slab's free faces can set its gap. The melt's height is fixed by an assumed volume for each oxide, which the added thickness mostly repeats.", "note": "This is one small glass. Its step scatters from glass to glass by 0.6 to 1.2 V, depending on the layer, so only the mean of many is a prediction. A state's shares are as the DFT code divides it among the atoms, and another division would give other shares.", "zero_of_the_shifts": "The blank only adds HfO₂ to HfO₂, which should shift nothing, yet its vacuum step lies 0.26 ± 0.05 V from that of the stack with no layer, for an unknown cause. So the zero of these shifts is unsure by about that much, and those from the blank were mostly more negative than the measured ones.", "threshold_shift_of_all_cells_V": {"mean": -1.266, "standard_error": 0.074, "cells": 126, "mean_from_the_stack_with_no_layer": -0.997}, "r2SCAN": {"vacuum_step_hafnia_less_silica_eV": 0.186, "slab_gap_eV": 2.228, "highest_filled_state_shares": {"O": 0.95, "Si": 0.0, "Hf": 0.05, "Po": 0.0, "Ra": 0.0}, "lowest_empty_state_shares": {"O": 0.47, "Si": 0.03, "Hf": 0.01, "Po": 0.49, "Ra": 0.0}, "threshold_shift_V": -1.475, "largest_force_left_eV_per_angstrom": 0.063, "dopants": {"Po": {"effective_coordination_number": 3.88, "oxygen_bond_angstrom": 2.095, "share_of_its_oxygens_on_Si": 0.35, "share_of_its_oxygens_on_Hf": 0.5}, "Ra": {"effective_coordination_number": 7.47, "oxygen_bond_angstrom": 2.859, "share_of_its_oxygens_on_Si": 0.0, "share_of_its_oxygens_on_Hf": 1.0}}, "Si_O_Si_bridges": 45, "oxygens_on_one_Si": 7, "O_O_bonds": 0}, "structure_from_the_learned_potentials": {"cell_angstrom": [10.5, 10.5, 30.0], "elements": "O O O Si O Si Si Si Si O O O Si O O Si O O Si O Si O O Si O Si O Si O Si O O O O O Si O O Si O Si O O O O O O Si O O O O O O O Si O Si Si Si Si O Si O O O O O Si O O O O Hf O Hf Hf O O O O O O O O O Hf Hf O O O Hf O Hf O O O O Hf O Hf O O O Hf O Hf Hf O O O O Hf Hf Hf O Hf Hf O Hf O O O Hf Hf Hf O O O Hf O Hf O O O O O O O O Hf O O O Po O Po Po O O O Po O O Ra Ra O O O O O O O O Po Po", "tags": "1010011110010111110000110000100011111101010100100001000111101011010101002212212212222111212111222221221121112122122111121111221212211121211112221111111111111111111111", "positions_angstrom": [[2.812, 5.404, 10.371], [8.64, 5.703, 7.721], [2.464, 9.863, 9.256], [5.654, 4.928, 6.911], [6.681, 10.021, 9.02], [6.065, 0.982, 9.274], [10.461, 3.274, 11.569], [3.734, 6.426, 11.225], [1.632, 4.842, 9.427], [6.353, 4.644, 8.357], [8.553, 8.902, 7.602], [1.118, 2.521, 12.448], [1.719, 0.686, 8.702], [4.451, 3.031, 11.919], [7.819, 6.265, 12.097], [8.469, 0.96, 10.833], [4.724, 1.021, 10.166], [0.697, 10.411, 12.194], [2.967, 1.622, 6.133], [2.766, 3.223, 5.822], [8.082, 9.222, 9.1], [2.188, 3.916, 8.19], [7.944, 7.902, 10.025], [1.631, 1.136, 11.691], [8.873, 7.211, 5.574], [7.969, 4.474, 8.568], [9.904, 9.843, 5.562], [2.728, 4.519, 6.775], [9.564, 2.098, 10.996], [0.227, 0.651, 6.103], [0.451, 7.987, 6.943], [4.494, 1.259, 5.639], [6.888, 3.888, 12.37], [9.058, 10.29, 9.856], [8.288, 4.539, 10.14], [2.663, 8.324, 9.567], [1.491, 1.478, 10.098], [3.176, 8.192, 15.328], [8.563, 2.838, 6.18], [3.123, 0.8, 12.166], [8.208, 5.837, 6.15], [5.104, 5.604, 11.5], [2.876, 1.287, 7.727], [4.848, 4.711, 13.947], [8.455, 3.114, 7.794], [5.592, 3.574, 6.046], [9.501, 4.245, 12.471], [9.53, 8.482, 6.389], [0.432, 0.506, 7.718], [6.58, 5.996, 6.103], [1.726, 0.815, 5.44], [1.402, 7.979, 10.588], [4.114, 5.325, 7.037], [0.811, 6.047, 8.729], [7.326, 1.817, 5.764], [8.065, 7.784, 11.641], [5.729, 0.81, 12.588], [4.554, 1.422, 11.724], [6.767, 10.16, 13.1], [1.43, 6.865, 7.477], [5.318, 4.292, 12.454], [1.761, 5.754, 6.326], [8.099, 4.739, 11.737], [0.592, 4.099, 10.37], [8.563, 4.352, 5.494], [3.093, 6.885, 12.659], [5.712, 1.647, 7.878], [3.991, 7.796, 10.357], [5.797, 2.002, 6.307], [9.564, 8.128, 12.113], [2.737, 7.598, 8.108], [9.898, 2.016, 5.799], [8.156, 2.927, 22.746], [9.63, 9.926, 24.131], [8.467, 0.667, 16.738], [9.631, 2.926, 24.131], [1.792, 8.176, 23.028], [10.127, 6.991, 19.562], [0.425, 4.674, 24.498], [2.905, 6.426, 22.743], [8.632, 2.955, 15.457], [5.626, 6.428, 22.549], [8.484, 1.178, 24.559], [3.233, 4.676, 24.557], [8.154, 6.43, 22.747], [7.641, 6.518, 18.835], [6.061, 3.013, 20.315], [3.337, 7.353, 17.302], [0.425, 8.177, 24.501], [2.214, 6.363, 18.836], [5.625, 9.927, 22.55], [8.396, 8.599, 19.081], [1.647, 3.273, 18.652], [0.577, 5.108, 19.046], [0.379, 2.926, 22.543], [5.674, 1.176, 24.506], [2.908, 2.927, 22.742], [8.485, 8.179, 24.56], [4.379, 2.925, 24.133], [8.382, 8.216, 16.995], [7.043, 1.178, 23.035], [3.232, 1.177, 24.556], [4.567, 7.114, 19.006], [8.452, 6.12, 15.544], [7.044, 4.678, 23.033], [2.827, 9.094, 18.255], [3.512, 6.25, 20.452], [1.159, 8.417, 19.187], [0.376, 9.925, 22.544], [7.097, 4.69, 20.967], [0.377, 6.427, 22.544], [8.486, 4.679, 24.558], [8.508, 6.058, 20.618], [7.041, 8.178, 23.036], [1.794, 4.675, 23.028], [4.427, 2.031, 19.564], [10.046, 7.62, 15.854], [9.836, 4.577, 15.528], [9.969, 4.879, 17.422], [4.376, 9.926, 24.134], [2.276, 8.041, 20.859], [7.402, 2.862, 18.796], [4.398, 4.425, 20.462], [7.04, 6.329, 16.973], [1.793, 1.177, 23.027], [9.63, 6.427, 24.13], [9.705, 4.478, 20.28], [5.674, 4.676, 24.503], [0.934, 7.736, 17.193], [4.377, 6.425, 24.133], [5.629, 2.926, 22.549], [7.152, 2.742, 16.882], [5.442, 9.522, 14.187], [5.776, 1.338, 16.68], [3.232, 8.177, 24.555], [7.74, 8.047, 20.89], [0.425, 1.178, 24.498], [6.928, 1.344, 20.966], [0.432, 6.122, 14.77], [1.943, 1.304, 20.9], [2.83, 2.954, 20.339], [2.904, 9.927, 22.743], [8.153, 9.928, 22.746], [5.673, 8.177, 24.508], [2.198, 2.047, 16.798], [5.427, 7.423, 16.392], [0.986, 8.394, 12.57], [6.68, 10.009, 16.51], [10.16, 9.22, 14.693], [1.903, 4.785, 20.846], [1.076, 3.441, 15.722], [9.581, 0.768, 14.937], [10.086, 9.659, 19.27], [0.697, 0.758, 16.345], [9.551, 1.712, 20.205], [4.629, 9.956, 20.116], [7.588, 10.452, 14.532], [3.466, 2.7, 15.271], [6.918, 8.652, 12.39], [6.919, 9.85, 18.647], [6.382, 4.518, 16.764], [8.11, 0.336, 12.257], [3.202, 5.522, 16.26], [7.22, 1.736, 10.126], [2.789, 4.538, 14.59], [4.764, 7.621, 14.288]]}, "structure_after_r2SCAN": {"cell_angstrom": [10.5, 10.5, 30.0], "elements": "O O O Si O Si Si Si Si O O O Si O O Si O O Si O Si O O Si O Si O Si O Si O O O O O Si O O Si O Si O O O O O O Si O O O O O O O Si O Si Si Si Si O Si O O O O O Si O O O O Hf O Hf Hf O O O O O O O O O Hf Hf O O O Hf O Hf O O O O Hf O Hf O O O Hf O Hf Hf O O O O Hf Hf Hf O Hf Hf O Hf O O O Hf Hf Hf O O O Hf O Hf O O O O O O O O Hf O O O Po O Po Po O O O Po O O Ra Ra O O O O O O O O Po Po", "tags": "1010011110010111110000110000100011111101010100100001000111101011010101002212212212222111212111222221221121112122122111121111221212211121211112221111111111111111111111", "positions_angstrom": [[2.873, 5.421, 10.325], [8.64, 5.703, 7.721], [2.469, 9.86, 9.233], [5.654, 4.928, 6.911], [6.681, 10.021, 9.02], [6.078, 0.986, 9.275], [10.502, 3.24, 11.554], [3.819, 6.437, 11.168], [1.662, 4.859, 9.427], [6.353, 4.644, 8.357], [8.553, 8.902, 7.602], [1.126, 2.472, 12.455], [1.719, 0.686, 8.702], [4.504, 3.026, 11.936], [7.875, 6.25, 12.082], [8.484, 0.965, 10.822], [4.764, 1.014, 10.2], [0.791, 10.351, 12.232], [2.967, 1.622, 6.133], [2.766, 3.223, 5.822], [8.082, 9.222, 9.1], [2.188, 3.916, 8.19], [7.976, 7.872, 9.979], [1.674, 1.097, 11.705], [8.873, 7.211, 5.574], [7.969, 4.474, 8.568], [9.904, 9.843, 5.562], [2.728, 4.519, 6.775], [9.594, 2.097, 10.944], [0.227, 0.651, 6.103], [0.451, 7.987, 6.943], [4.494, 1.259, 5.639], [6.948, 3.866, 12.336], [9.064, 10.285, 9.848], [8.336, 4.535, 10.125], [2.685, 8.325, 9.568], [1.512, 1.456, 10.114], [3.271, 8.003, 15.285], [8.563, 2.838, 6.18], [3.17, 0.806, 12.186], [8.208, 5.837, 6.15], [5.179, 5.579, 11.412], [2.876, 1.287, 7.727], [4.932, 4.765, 13.887], [8.455, 3.114, 7.794], [5.592, 3.574, 6.046], [9.546, 4.21, 12.462], [9.53, 8.482, 6.389], [0.432, 0.506, 7.718], [6.58, 5.996, 6.103], [1.726, 0.815, 5.44], [1.469, 7.974, 10.611], [4.114, 5.325, 7.037], [0.811, 6.047, 8.729], [7.326, 1.817, 5.764], [8.114, 7.762, 11.594], [5.77, 0.792, 12.64], [4.611, 1.413, 11.764], [6.809, 10.099, 13.103], [1.43, 6.865, 7.477], [5.389, 4.3, 12.414], [1.761, 5.754, 6.326], [8.157, 4.726, 11.724], [0.666, 4.108, 10.41], [8.563, 4.352, 5.494], [3.213, 6.893, 12.609], [5.712, 1.647, 7.878], [4.055, 7.807, 10.298], [5.797, 2.002, 6.307], [9.612, 8.113, 12.055], [2.737, 7.598, 8.108], [9.898, 2.016, 5.799], [8.222, 2.599, 22.656], [9.696, 9.598, 24.04], [8.595, 0.433, 16.692], [9.697, 2.598, 24.04], [1.858, 7.848, 22.937], [10.21, 6.691, 19.468], [0.491, 4.346, 24.408], [2.971, 6.098, 22.652], [8.815, 2.691, 15.352], [5.692, 6.1, 22.459], [8.55, 0.849, 24.469], [3.299, 4.348, 24.467], [8.22, 6.101, 22.656], [7.735, 6.223, 18.704], [6.131, 2.688, 20.224], [3.457, 7.125, 17.299], [0.491, 7.848, 24.411], [2.297, 6.095, 18.744], [5.691, 9.598, 22.459], [8.454, 8.3, 19.003], [1.765, 3.01, 18.48], [0.647, 4.845, 18.944], [0.445, 2.597, 22.452], [5.739, 0.848, 24.416], [2.973, 2.598, 22.652], [8.551, 7.85, 24.469], [4.445, 2.597, 24.042], [8.471, 7.969, 16.877], [7.108, 0.849, 22.944], [3.298, 0.849, 24.466], [4.654, 6.842, 18.957], [8.55, 5.896, 15.375], [7.11, 4.349, 22.942], [2.87, 8.834, 18.173], [3.574, 5.948, 20.396], [1.215, 8.138, 19.13], [0.442, 9.597, 22.453], [7.168, 4.372, 20.865], [0.443, 6.098, 22.454], [8.552, 4.351, 24.468], [8.562, 5.732, 20.524], [7.106, 7.849, 22.946], [1.86, 4.346, 22.937], [4.482, 1.791, 19.4], [10.147, 7.394, 15.774], [9.948, 4.383, 15.373], [10.078, 4.722, 17.248], [4.442, 9.598, 24.043], [2.339, 7.726, 20.78], [7.477, 2.586, 18.688], [4.462, 4.137, 20.416], [7.165, 6.079, 16.837], [1.859, 0.848, 22.936], [9.696, 6.098, 24.04], [9.767, 4.172, 20.112], [5.74, 4.347, 24.413], [0.988, 7.486, 17.122], [4.443, 6.097, 24.043], [5.694, 2.597, 22.458], [7.287, 2.494, 16.795], [5.499, 9.416, 14.141], [5.9, 1.112, 16.538], [3.298, 7.848, 24.465], [7.804, 7.725, 20.782], [0.49, 0.849, 24.408], [6.958, 1.025, 20.862], [0.542, 5.951, 14.617], [2.034, 1.002, 20.786], [2.906, 2.656, 20.246], [2.97, 9.598, 22.653], [8.219, 9.599, 22.656], [5.738, 7.848, 24.418], [2.353, 1.894, 16.712], [5.567, 7.211, 16.299], [0.999, 8.334, 12.598], [6.792, 9.785, 16.474], [10.371, 9.009, 14.62], [1.957, 4.484, 20.724], [1.214, 3.273, 15.586], [9.7, 0.589, 14.931], [10.13, 9.358, 19.193], [0.81, 0.654, 16.275], [9.653, 1.363, 20.26], [4.636, 9.675, 20.087], [7.726, 10.206, 14.489], [3.643, 2.628, 15.208], [6.958, 8.646, 12.29], [6.984, 9.553, 18.545], [6.535, 4.266, 16.58], [8.129, 0.359, 12.248], [3.29, 5.308, 16.24], [7.246, 1.748, 10.097], [2.9, 4.396, 14.564], [4.846, 7.507, 14.242]]}, "run_times": ["melt and quench of 2 cells with the learned potential PET-MAD, 64 runs (166 atoms): 2,063 to 6,003 s each on 4 vCPUs (AMD EPYC, Intel Xeon).", "r²SCAN relaxation, 128 runs (166 atoms): 557 to 3,109 s each on 16 vCPUs (AMD EPYC, Intel Xeon).", "HSE06 single point, 4 runs (166 atoms): 847 to 1,569 s each on 16 vCPUs (AMD EPYC, Intel Xeon)."]}